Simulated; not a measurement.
{"fragment": "SiI2CH3", "formula": "SiCH3I2", "face": "TiSi(210)", "about": "Part of a network of reactions for the thermal atomic layer deposition of TiSi on itself. The slab was cut from the crystal at rev-vdW-DF2's lattice (a = 6.520, b = 3.632, c = 4.994 Å), and is 8.2 Å thick, with its lowest 56% of atoms held and Si outermost. In rev-vdW-DF2 it had the lowest surface energy of 38 endings of 9 low-index faces that aren't polar, each in its smallest cell, at chemical potentials midway between those of the film's equilibria with its two neighbouring solids. In rev-vdW-DF2's tests of this slab with Cl, CO and an adatom, a finer k-mesh than the energies' moved an energy of adsorption by up to 0.005 eV (0.3%), a wider cell (where the site was the same) by 0.006 eV (0.4%), and more held layers by 0.03 eV (1.6%), where the percentages are of those energies' mean size.", "method": "Plane-wave PAW DFT. rev-vdW-DF2 made the structures and vibrations, from starts that learned potentials proposed, and r²SCAN+rVV10, optB88-vdW and RPBE are single points on those structures. optB88-vdW is close kin to rev-vdW-DF2, so their agreement shows little, and RPBE has no dispersion, so it binds large fragments too weakly. A star marks what is adsorbed. Each fragment is alone in its cell on a clean face, where a film that grows is crowded and rough. Energies are electronic, with no zero-point energy unless they say so. The slab is Ti32Si32, with its lowest 36 atoms held, in a cell of 0.97 nm² by 25 Å, with a dipole correction. Its k-mesh is 2×2 shifted for structures and 3×3 shifted for energies, which are extrapolated from a Gaussian smearing of 0.2 eV. Each energy had a search for lower electronic states. rev-vdW-DF2's also tested for a magnet, and the other methods have spin only where it found one. Free molecules and solids were relaxed in rev-vdW-DF2 too, in cells and meshes of their own, and each method has one cutoff for them and the slab. Atoms count as bonded within 1.22 times the sum of their covalent radii plus 0.1 Å, and hollows of different stacking aren't told apart. Wavenumbers are with the slab held still, so by the reduced mass the stretch of a bond to one of its atoms is too low, by up to about half where that atom is much the lighter.", "search": "The learned potential PET-MAD relaxed 112 starts, which were made by docking it at random sites. It then tried 64 changes to the lowest. Another learned potential relaxed 144 more starts. DFT relaxed 3 of the proposed structures.", "known_errors": ["Against 9 binding energies of H, O and small molecules on Ru, Rh and Ir, derived from measurements, the mean absolute error was 0.33 eV (29% of the mean size) in rev-vdW-DF2, 0.49 (43%) in r²SCAN+rVV10, 0.33 (29%) in optB88-vdW and 0.29 (25%) in RPBE. In rev-vdW-DF2, all of them were too strong. RPBE's error is mostly that of NH₃ and two alkanes, which it binds too weakly or not at all. In rev-vdW-DF2, 7 differences between them of over 0.2 eV (0.61 on average) were 25% off, and 100% had the right sign. So rev-vdW-DF2 missed our pass mark (0.2 eV and 25%, with differences under 50% off and 85% right in sign). Trends between faces are barely tested. No measured case had a halogen, a precursor or a large ligand, or was on Mo or a compound.", "A random 75 early fragments were searched again, about three times as hard and from another seed. In rev-vdW-DF2 that found a state over 0.1 eV lower (3% of a mean formation energy) in 6 of them, by at most 0.8 eV. The larger ones among them had had about 50 to 65 starts on PET-MAD, where later ones have 112."], "first_starts_that_became_something_else_on_PET-MAD": {"SiICH3* + I*": 22, "SiCH3* + 2 I*": 9}, "formation_energy_eV": {"reaction": "CH4(g) + SiH4(g) + 2 HI(g) → SiI2CH3* + 3.5 H2(g)", "rev-vdW-DF2": -3.2, "r²SCAN+rVV10": -3.14, "optB88-vdW": -3.24, "RPBE": -1.67, "range": "1.57 eV, 56% of their mean size (0.10 eV without RPBE)", "signs": "agree"}, "in_rev-vdW-DF2": {"bonded": "Si to 1 Ti; I to 1 Ti (×2)", "bonds_to_the_slab_Å": {"Si5–Ti(s)": [2.5], "I6–Ti(s)": [2.89], "I7–Ti(s)": [2.83]}, "own_bonds_Å": {"C1–H2": 1.1, "C1–H3": 1.1, "C1–H4": 1.1, "C1–Si5": 1.9, "Si5–I6": 2.74, "Si5–I7": 2.73}, "bader_charge_e": -0.6, "bader_charges_e": {"C1": -0.71, "H2": 0.03, "H3": 0.02, "H4": 0.03, "Si5": 0.95, "I6": -0.46, "I7": -0.46}, "work_function_eV": {"clean": 4.59, "with_it": 4.54}, "d_band_centre_of_the_bonded_atoms_when_clean_eV": 1.03, "largest_move_of_a_slab_atom_Å": 0.19, "wavenumbers_cm-1": "32 39 43 71 88 94 129 146 162 172 198 247 648 730 749 1204 1386 1390 2930 3008 3039", "poses_and_their_eV_above_it_on_the_structures_mesh": [["Si to 1 Ti; I to 1 Ti (×2)", 0.0], ["Si to 1 Ti; I to 1 Ti (×2)", 0.17]], "structure_Å": "C1 0.00 0.00 3.11; H2 -0.44 -0.24 4.08; H3 1.01 -0.44 3.05; H4 0.09 1.09 3.00; Si5 -1.02 -0.67 1.66; I6 -1.40 -3.22 2.58; I7 -3.46 0.18 2.55; Ti(s) -0.68 -0.53 -0.82; Ti(s) -1.28 -3.68 -0.26; Ti(s) -3.53 0.73 -0.23"}, "doubts": ["Some of these results are doubtful; see the notes after them."], "notes_on_the_results": {"doubts": ["In DFT 1 of its 3 starts didn't stay whole, and the lowest of those became SiICH3* + I*, so this minimum may be a high and short-lived one, whose energy is no guide to how strongly the face binds it."]}, "run_times": ["a search for a fragment's poses with the learned potential PET-MAD (71 atoms): 336 s on 16 vCPUs (Intel Xeon).", "relaxations with a learned potential, and not DFT (71 atoms): 23 s on one shared H100.", "rev-vdW-DF2 relaxation of a slab, 4 runs (64 to 71 atoms): 52 to 559 s each on 16 vCPUs (AMD EPYC, Intel Xeon).", "rev-vdW-DF2 single point on a slab, with a search for lower electronic states, 3 runs (64 to 71 atoms): 60 to 304 s each on 16 vCPUs (AMD EPYC, Intel Xeon).", "r²SCAN+rVV10 single point on a slab, with a search for lower electronic states, 2 runs (64 to 71 atoms): 151 to 346 s each on 16 vCPUs (AMD EPYC, Intel Xeon).", "optB88-vdW single point on a slab, with a search for lower electronic states, 2 runs (64 to 71 atoms): 53 to 72 s each on 16 vCPUs (AMD EPYC, Intel Xeon).", "RPBE single point on a slab, with a search for lower electronic states, 2 runs (64 to 71 atoms): 32 to 80 s each on 16 vCPUs (Intel Xeon).", "rev-vdW-DF2 force constants of an adsorbate by finite differences in the DFT code, 2 runs (71 atoms): 299 to 317 s each on 16 vCPUs (Intel Xeon)."]}